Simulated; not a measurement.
{"series": "Selective deposition: a molecule's loss from a layer of AcOH [acetic acid] on hydroxylated monoclinic ZrO₂(-111), with 4.5 bridging OH per nm², by each co-reactant", "what_changes": "the co-reactant", "about": "These values are gathered from the members' own records, and the series may have further members that aren't given here. A pair of members is compared in the methods that have both. The methods disagree on it if two put it in opposite orders, each by more than any stated margin, and it's otherwise too close to tell if one is within that margin. Signs are counted likewise. A percentage is null where the mean size is within the margin. Agreement between methods doesn't show that they're right.", "quantities": [{"quantity": "the energy of the fastest reaction's top, from the reactants, in eV", "methods_and_checks": ["Each member is the first loss from one small, full layer, of a molecule from its better-held half (or of the nearest pairs, for a disulfide). A molecule's going back as it came is left out of the losses by heat. Which sorts were searched depends on what lies near those molecules, such as a proton of the face's, so a difference between members may be their packings' doing. A lower path, or another reaction altogether, may exist. Plane-wave PAW DFT on slabs in the DFT code. Learned potentials proposed the structures, r²SCAN+rVV10 converged them, and any other method is a single point on those. Energies have no zero-point terms. The fastest of the searched reactions is taken for each member, by transition-state theory at 250 °C and 10 Pa, so its sort can change along the series. No rate can exceed the gas's collisions with a site. A star marks what is bound to the surface, and an amorphous face is one small patch, whose sites may not be typical. A product can fall back until its by-product leaves, or until a further step uses it up, which is assumed to take a second. An H atom that splits off an arriving molecule on a metal is assumed not to return. This method's transition states missed our check against measurements: r²SCAN+rVV10 put 18 of 19, mostly of small molecules on silicon and metals, lower against the gas than experiments do, and was off by 0.38 eV on average (76% of their mean size, or 3.7 decades in a rate at 250 °C), and rev-vdW-DF2 by 0.30 eV (59%). A second check judged r²SCAN+rVV10's mean errors by pass marks that we fixed beforehand. Its measurements are mostly of small molecules, and its desorptions mostly of weakly bound ones, near 200 K. The 55 free-energy barriers to desorption from metals were 22% off, mostly too high, which passes, but is no better than guessing one value for all (rev-vdW-DF2 was 30% off, mostly too low, and misses). Without Au and Ag r²SCAN+rVV10's error is 32%, which would miss. The 31 on bare oxides and graphite were 18% off, which passes (rev-vdW-DF2 was 29% off, and misses). The 20 prefactors of desorption were 1.5 decades off, mostly too high, which only just passes, but is no better than guessing one value for all. The 16 free-energy barriers to a first reaction on metals were 26% off, mostly too low, which misses (rev-vdW-DF2 was 26% off, mostly too low, and misses). The 14 free-energy barriers to a layer's decomposition on metals were 51% off, mostly too high, which misses, and is no better than guessing one value for all (rev-vdW-DF2 was 50% off, and misses). The worst was four times too high, in a perfect layer that left its fragments no free site, and 3 more layers gave no value. The 10 chances that a precursor reacts at a collision were 4.2 decades off, too high in 8, which misses, and is no better than guessing one value for all (rev-vdW-DF2 was 4.0 decades off, too high in 8, and misses). About half of those references are our estimates from the dose that saturates a face, whereas the calculation is for its best site. The 12 chances that H₂ or CH₄ reacts at a collision with a metal were 1.6 decades off, too high in 12, which passes (rev-vdW-DF2 was 1.0 decades off, too high in 10, and passes). The 43 full layers' densities were 27% off, which misses. On metals the outcome was right for 42 of 43 molecules that react on heating, and 18 of 27 that leave whole, which misses. Another 5 of its slowest cases hadn't ended. No rate was checked for a precursor of Mo, Ru or Hf, on a native oxide, or for any precursor on a layer. These are calculated steps on ideal slabs, and no forecast of whether or where a film grows, even where the methods agree. A rule that we built on such steps called 22 of 50 published cases of selective deposition rightly (44%), where always saying “no selectivity” gets 25."], "members": [{"member": "H₂ [hydrogen]", "note": "C₂H₃O₂* + H₂ → AcOH + H*. Its top has no imaginary vibration among the atoms that were moved, so it's very flat, or needs more of the face to move. Where a top has no imaginary vibration, its softest one is taken as the reaction's. In r²SCAN+rVV10 its products lie 1.37 eV above that top, which can matter more to its rate. The layer is crowded, in that its weakest molecule gains 0.8 eV less than a lone one in r²SCAN+rVV10. Any one molecule's loss can relieve that, so a fast loss may only thin the layer.", "r²SCAN+rVV10": 0.94, "rev-vdW-DF2": 0.92, "optB88-vdW": 0.96, "HSE06-D3(BJ)": 0.83, "ωB97M-V": 1.08}, {"member": "H₂O [water]", "note": "C₂H₃O₂* + H₂O → AcOH + OH*. A stretch of its way has no located saddle, and a higher one may lie there. Its saddle is very loose, or another motion's. In r²SCAN+rVV10 its products lie 0.99 eV above that top, which can matter more to its rate. The layer is crowded, in that its weakest molecule gains 0.8 eV less than a lone one in r²SCAN+rVV10. Any one molecule's loss can relieve that, so a fast loss may only thin the layer. ", "r²SCAN+rVV10": 0.17, "rev-vdW-DF2": 0.27, "optB88-vdW": 0.21, "HSE06-D3(BJ)": 0.26, "ωB97M-V": 0.2}], "agreement": {"margin": 0.03, "all methods": {"on_each_member's_sign": {"agree": 2, "disagree": 0}, "on_each_pair's_order": {"agree": 1, "disagree": 0}}, "rev-vdW-DF2 against r²SCAN+rVV10": {"on_each_member's_sign": {"agree": 2, "disagree": 0}, "on_each_pair's_order": {"agree": 1, "disagree": 0}, "mean_difference": 0.04, "mean_absolute_difference_as_percent_of_the_mean_size": 10.8, "mean_absolute_difference_in_changes_between_members_as_percent_of_their_mean_size": 15.6}, "optB88-vdW against r²SCAN+rVV10": {"on_each_member's_sign": {"agree": 2, "disagree": 0}, "on_each_pair's_order": {"agree": 1, "disagree": 0}, "mean_difference": 0.03, "mean_absolute_difference_as_percent_of_the_mean_size": 5.4, "mean_absolute_difference_in_changes_between_members_as_percent_of_their_mean_size": 2.6}, "HSE06-D3(BJ) against r²SCAN+rVV10": {"on_each_member's_sign": {"agree": 2, "disagree": 0}, "on_each_pair's_order": {"agree": 1, "disagree": 0}, "mean_difference": -0.01, "mean_absolute_difference_as_percent_of_the_mean_size": 18.0, "mean_absolute_difference_in_changes_between_members_as_percent_of_their_mean_size": 26.0}, "ωB97M-V against r²SCAN+rVV10": {"on_each_member's_sign": {"agree": 2, "disagree": 0}, "on_each_pair's_order": {"agree": 1, "disagree": 0}, "mean_difference": 0.085, "mean_absolute_difference_as_percent_of_the_mean_size": 15.3, "mean_absolute_difference_in_changes_between_members_as_percent_of_their_mean_size": 14.3}}}, {"quantity": "the fastest reaction's barrier from the bound molecule, in eV", "methods_and_checks": ["Each member is the first loss from one small, full layer, of a molecule from its better-held half (or of the nearest pairs, for a disulfide). A molecule's going back as it came is left out of the losses by heat. Which sorts were searched depends on what lies near those molecules, such as a proton of the face's, so a difference between members may be their packings' doing. A lower path, or another reaction altogether, may exist. Plane-wave PAW DFT on slabs in the DFT code. Learned potentials proposed the structures, r²SCAN+rVV10 converged them, and any other method is a single point on those. Energies have no zero-point terms. The fastest of the searched reactions is taken for each member, by transition-state theory at 250 °C and 10 Pa, so its sort can change along the series. No rate can exceed the gas's collisions with a site. A star marks what is bound to the surface, and an amorphous face is one small patch, whose sites may not be typical. A product can fall back until its by-product leaves, or until a further step uses it up, which is assumed to take a second. An H atom that splits off an arriving molecule on a metal is assumed not to return. This method's transition states missed our check against measurements: r²SCAN+rVV10 put 18 of 19, mostly of small molecules on silicon and metals, lower against the gas than experiments do, and was off by 0.38 eV on average (76% of their mean size, or 3.7 decades in a rate at 250 °C), and rev-vdW-DF2 by 0.30 eV (59%). A second check judged r²SCAN+rVV10's mean errors by pass marks that we fixed beforehand. Its measurements are mostly of small molecules, and its desorptions mostly of weakly bound ones, near 200 K. The 55 free-energy barriers to desorption from metals were 22% off, mostly too high, which passes, but is no better than guessing one value for all (rev-vdW-DF2 was 30% off, mostly too low, and misses). Without Au and Ag r²SCAN+rVV10's error is 32%, which would miss. The 31 on bare oxides and graphite were 18% off, which passes (rev-vdW-DF2 was 29% off, and misses). The 20 prefactors of desorption were 1.5 decades off, mostly too high, which only just passes, but is no better than guessing one value for all. The 16 free-energy barriers to a first reaction on metals were 26% off, mostly too low, which misses (rev-vdW-DF2 was 26% off, mostly too low, and misses). The 14 free-energy barriers to a layer's decomposition on metals were 51% off, mostly too high, which misses, and is no better than guessing one value for all (rev-vdW-DF2 was 50% off, and misses). The worst was four times too high, in a perfect layer that left its fragments no free site, and 3 more layers gave no value. The 10 chances that a precursor reacts at a collision were 4.2 decades off, too high in 8, which misses, and is no better than guessing one value for all (rev-vdW-DF2 was 4.0 decades off, too high in 8, and misses). About half of those references are our estimates from the dose that saturates a face, whereas the calculation is for its best site. The 12 chances that H₂ or CH₄ reacts at a collision with a metal were 1.6 decades off, too high in 12, which passes (rev-vdW-DF2 was 1.0 decades off, too high in 10, and passes). The 43 full layers' densities were 27% off, which misses. On metals the outcome was right for 42 of 43 molecules that react on heating, and 18 of 27 that leave whole, which misses. Another 5 of its slowest cases hadn't ended. No rate was checked for a precursor of Mo, Ru or Hf, on a native oxide, or for any precursor on a layer. These are calculated steps on ideal slabs, and no forecast of whether or where a film grows, even where the methods agree. A rule that we built on such steps called 22 of 50 published cases of selective deposition rightly (44%), where always saying “no selectivity” gets 25."], "members": [{"member": "H₂ [hydrogen]", "note": "C₂H₃O₂* + H₂ → AcOH + H*. Its top has no imaginary vibration among the atoms that were moved, so it's very flat, or needs more of the face to move. Where a top has no imaginary vibration, its softest one is taken as the reaction's. In r²SCAN+rVV10 its products lie 1.37 eV above that top, which can matter more to its rate. The layer is crowded, in that its weakest molecule gains 0.8 eV less than a lone one in r²SCAN+rVV10. Any one molecule's loss can relieve that, so a fast loss may only thin the layer.", "r²SCAN+rVV10": 1.16, "rev-vdW-DF2": 1.1, "optB88-vdW": 1.19, "HSE06-D3(BJ)": 1.06, "ωB97M-V": 1.33}, {"member": "H₂O [water]", "note": "C₂H₃O₂* + H₂O → AcOH + OH*. A stretch of its way has no located saddle, and a higher one may lie there. Its saddle is very loose, or another motion's. In r²SCAN+rVV10 its products lie 0.99 eV above that top, which can matter more to its rate. The layer is crowded, in that its weakest molecule gains 0.8 eV less than a lone one in r²SCAN+rVV10. Any one molecule's loss can relieve that, so a fast loss may only thin the layer. ", "r²SCAN+rVV10": 1.4, "rev-vdW-DF2": 1.36, "optB88-vdW": 1.38, "HSE06-D3(BJ)": 1.39, "ωB97M-V": 1.44}], "agreement": {"margin": 0.03, "all methods": {"on_each_member's_sign": {"agree": 2, "disagree": 0}, "on_each_pair's_order": {"agree": 1, "disagree": 0}}, "rev-vdW-DF2 against r²SCAN+rVV10": {"on_each_member's_sign": {"agree": 2, "disagree": 0}, "on_each_pair's_order": {"agree": 1, "disagree": 0}, "mean_difference": -0.05, "mean_absolute_difference_as_percent_of_the_mean_size": 3.9, "mean_absolute_difference_in_changes_between_members_as_percent_of_their_mean_size": 8.3}, "optB88-vdW against r²SCAN+rVV10": {"on_each_member's_sign": {"agree": 2, "disagree": 0}, "on_each_pair's_order": {"agree": 1, "disagree": 0}, "mean_difference": 0.005, "mean_absolute_difference_as_percent_of_the_mean_size": 2.0, "mean_absolute_difference_in_changes_between_members_as_percent_of_their_mean_size": 20.8}, "HSE06-D3(BJ) against r²SCAN+rVV10": {"on_each_member's_sign": {"agree": 2, "disagree": 0}, "on_each_pair's_order": {"agree": 1, "disagree": 0}, "mean_difference": -0.055, "mean_absolute_difference_as_percent_of_the_mean_size": 4.3, "mean_absolute_difference_in_changes_between_members_as_percent_of_their_mean_size": 37.5}, "ωB97M-V against r²SCAN+rVV10": {"on_each_member's_sign": {"agree": 2, "disagree": 0}, "on_each_pair's_order": {"agree": 1, "disagree": 0}, "mean_difference": 0.105, "mean_absolute_difference_as_percent_of_the_mean_size": 8.2, "mean_absolute_difference_in_changes_between_members_as_percent_of_their_mean_size": 54.2}}}, {"quantity": "the fastest reaction's effective free-energy barrier G at 250 °C and 10 Pa, in eV, such that its rate for a site is (kT/h) exp(−G/kT)", "methods_and_checks": ["Each member is the first loss from one small, full layer, of a molecule from its better-held half (or of the nearest pairs, for a disulfide). A molecule's going back as it came is left out of the losses by heat. Which sorts were searched depends on what lies near those molecules, such as a proton of the face's, so a difference between members may be their packings' doing. A lower path, or another reaction altogether, may exist. Plane-wave PAW DFT on slabs in the DFT code. Learned potentials proposed the structures, r²SCAN+rVV10 converged them, and any other method is a single point on those. Energies have no zero-point terms. The fastest of the searched reactions is taken for each member, by transition-state theory at 250 °C and 10 Pa, so its sort can change along the series. No rate can exceed the gas's collisions with a site. A star marks what is bound to the surface, and an amorphous face is one small patch, whose sites may not be typical. A product can fall back until its by-product leaves, or until a further step uses it up, which is assumed to take a second. An H atom that splits off an arriving molecule on a metal is assumed not to return. This method's transition states missed our check against measurements: r²SCAN+rVV10 put 18 of 19, mostly of small molecules on silicon and metals, lower against the gas than experiments do, and was off by 0.38 eV on average (76% of their mean size, or 3.7 decades in a rate at 250 °C), and rev-vdW-DF2 by 0.30 eV (59%). A second check judged r²SCAN+rVV10's mean errors by pass marks that we fixed beforehand. Its measurements are mostly of small molecules, and its desorptions mostly of weakly bound ones, near 200 K. The 55 free-energy barriers to desorption from metals were 22% off, mostly too high, which passes, but is no better than guessing one value for all (rev-vdW-DF2 was 30% off, mostly too low, and misses). Without Au and Ag r²SCAN+rVV10's error is 32%, which would miss. The 31 on bare oxides and graphite were 18% off, which passes (rev-vdW-DF2 was 29% off, and misses). The 20 prefactors of desorption were 1.5 decades off, mostly too high, which only just passes, but is no better than guessing one value for all. The 16 free-energy barriers to a first reaction on metals were 26% off, mostly too low, which misses (rev-vdW-DF2 was 26% off, mostly too low, and misses). The 14 free-energy barriers to a layer's decomposition on metals were 51% off, mostly too high, which misses, and is no better than guessing one value for all (rev-vdW-DF2 was 50% off, and misses). The worst was four times too high, in a perfect layer that left its fragments no free site, and 3 more layers gave no value. The 10 chances that a precursor reacts at a collision were 4.2 decades off, too high in 8, which misses, and is no better than guessing one value for all (rev-vdW-DF2 was 4.0 decades off, too high in 8, and misses). About half of those references are our estimates from the dose that saturates a face, whereas the calculation is for its best site. The 12 chances that H₂ or CH₄ reacts at a collision with a metal were 1.6 decades off, too high in 12, which passes (rev-vdW-DF2 was 1.0 decades off, too high in 10, and passes). The 43 full layers' densities were 27% off, which misses. On metals the outcome was right for 42 of 43 molecules that react on heating, and 18 of 27 that leave whole, which misses. Another 5 of its slowest cases hadn't ended. No rate was checked for a precursor of Mo, Ru or Hf, on a native oxide, or for any precursor on a layer. These are calculated steps on ideal slabs, and no forecast of whether or where a film grows, even where the methods agree. A rule that we built on such steps called 22 of 50 published cases of selective deposition rightly (44%), where always saying “no selectivity” gets 25."], "members": [{"member": "H₂ [hydrogen]", "note": "C₂H₃O₂* + H₂ → AcOH + H*. Its top has no imaginary vibration among the atoms that were moved, so it's very flat, or needs more of the face to move. Where a top has no imaginary vibration, its softest one is taken as the reaction's. In r²SCAN+rVV10 its products lie 1.37 eV above that top, which can matter more to its rate. In r²SCAN+rVV10 that rate is 10^-15.0 s⁻¹. The layer is crowded, in that its weakest molecule gains 0.8 eV less than a lone one in r²SCAN+rVV10. Any one molecule's loss can relieve that, so a fast loss may only thin the layer.", "r²SCAN+rVV10": 2.91, "rev-vdW-DF2": 2.71, "optB88-vdW": 2.93, "HSE06-D3(BJ)": 2.7, "ωB97M-V": 2.95}, {"member": "H₂O [water]", "note": "C₂H₃O₂* + H₂O → AcOH + OH*. A stretch of its way has no located saddle, and a higher one may lie there. Its saddle is very loose, or another motion's. In r²SCAN+rVV10 its products lie 0.99 eV above that top, which can matter more to its rate. In r²SCAN+rVV10 that rate is 10^-4.2 s⁻¹. The layer is crowded, in that its weakest molecule gains 0.8 eV less than a lone one in r²SCAN+rVV10. Any one molecule's loss can relieve that, so a fast loss may only thin the layer. ", "r²SCAN+rVV10": 1.78, "rev-vdW-DF2": 1.67, "optB88-vdW": 1.76, "HSE06-D3(BJ)": 1.72, "ωB97M-V": 1.86}], "agreement": {"margin": 0.05, "all methods": {"on_each_member's_sign": {"agree": 2, "disagree": 0}, "on_each_pair's_order": {"agree": 1, "disagree": 0}}, "rev-vdW-DF2 against r²SCAN+rVV10": {"on_each_member's_sign": {"agree": 2, "disagree": 0}, "on_each_pair's_order": {"agree": 1, "disagree": 0}, "mean_difference": -0.155, "mean_absolute_difference_as_percent_of_the_mean_size": 6.6, "mean_absolute_difference_in_changes_between_members_as_percent_of_their_mean_size": 8.0}, "optB88-vdW against r²SCAN+rVV10": {"on_each_member's_sign": {"agree": 2, "disagree": 0}, "on_each_pair's_order": {"agree": 1, "disagree": 0}, "mean_difference": 0.0, "mean_absolute_difference_as_percent_of_the_mean_size": 0.9, "mean_absolute_difference_in_changes_between_members_as_percent_of_their_mean_size": 3.5}, "HSE06-D3(BJ) against r²SCAN+rVV10": {"on_each_member's_sign": {"agree": 2, "disagree": 0}, "on_each_pair's_order": {"agree": 1, "disagree": 0}, "mean_difference": -0.135, "mean_absolute_difference_as_percent_of_the_mean_size": 5.8, "mean_absolute_difference_in_changes_between_members_as_percent_of_their_mean_size": 13.3}, "ωB97M-V against r²SCAN+rVV10": {"on_each_member's_sign": {"agree": 2, "disagree": 0}, "on_each_pair's_order": {"agree": 1, "disagree": 0}, "mean_difference": 0.06, "mean_absolute_difference_as_percent_of_the_mean_size": 2.6, "mean_absolute_difference_in_changes_between_members_as_percent_of_their_mean_size": 3.5}}}]}